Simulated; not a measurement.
{"formula": "K2NaAlF6", "space_group": "Fm-3m", "property": "shifts of the vibrations at Γ with pressure", "method": {"name": "harmonic modes at Γ, from force constants by perturbation theory in r²SCAN, in cells with 2% less and more volume, with the shape and atoms relaxed", "program": "The DFT code, with our own scripts for the modes and their slopes", "known_error": "In our tests on 14 insulators without moments, half of 62 measured slopes, all under 10 cm⁻¹ per GPa, were met within 0.4, and nine in ten within 1.1."}, "notes": ["A Grüneisen parameter is −d ln ν/d ln V, and a slope is that times the frequency over the bulk modulus, both at zero pressure and 0 K.", "In our tests, two codes' Grüneisen parameters differed by up to 0.15 for lines above 170 cm⁻¹, and mostly by up to 0.4 for those from 90 to 150, and none under 90 was compared. For a line near 90 cm⁻¹ that pressure softens fast, they were −5.9 and −4.4.", "Polar modes are taken at their transverse frequencies.", "The remaining notes are on the crystal's structure and ground state.", "The gap of a halide in r²SCAN is typically 25 to 35% too narrow, by our tests."], "structure": {"cell": {"a": 8.084}, "sites": [["K", "8c", 0.25, 0.25, 0.25], ["Na", "4a", 0, 0, 0], ["Al", "4b", 0.5, 0.5, 0.5], ["F", "24e", 0.2758, 0, 0]], "relaxed_in": "r²SCAN", "starting_structure": "a measured one from the Crystallography Open Database"}, "values": {"highest_mode_slope_cm-1_per_GPa": 9.6, "highest_mode_gruneisen_parameter": 0.88, "least_gruneisen_parameter_of_modes_from_50_cm-1": 0.5, "modes": [{"frequency_cm-1": 64, "symmetry": "T1g", "allowed_in": "neither Raman nor infrared", "gruneisen_parameter": 2.0, "slope_cm-1_per_GPa": 2.4, "kinetic_energy_and_motion": "F 100%; turns AlF₆ groups"}, {"frequency_cm-1": 130, "symmetry": "T2g", "allowed_in": "Raman", "gruneisen_parameter": 2.3, "slope_cm-1_per_GPa": 5.5, "kinetic_energy_and_motion": "K 100%"}, {"frequency_cm-1": 134, "symmetry": "T1u", "allowed_in": "infrared", "gruneisen_parameter": 2.9, "slope_cm-1_per_GPa": 7.2, "kinetic_energy_and_motion": "K 67%, F 26%"}, {"frequency_cm-1": 209, "symmetry": "T2u", "allowed_in": "neither Raman nor infrared", "gruneisen_parameter": 0.69, "slope_cm-1_per_GPa": 2.7, "kinetic_energy_and_motion": "F 100%; bends AlF₆ groups"}, {"frequency_cm-1": 242, "symmetry": "T1u", "allowed_in": "infrared", "gruneisen_parameter": 2.03, "slope_cm-1_per_GPa": 9.0, "kinetic_energy_and_motion": "Na 82%, F 18%"}, {"frequency_cm-1": 320, "symmetry": "T2g", "allowed_in": "Raman", "gruneisen_parameter": 0.5, "slope_cm-1_per_GPa": 3.0, "kinetic_energy_and_motion": "F 100%; bends AlF₆ groups"}, {"frequency_cm-1": 397, "symmetry": "T1u", "allowed_in": "infrared", "gruneisen_parameter": 0.7, "slope_cm-1_per_GPa": 5.1, "kinetic_energy_and_motion": "F 66%, Al 28%; bends AlF₆ groups"}, {"frequency_cm-1": 404, "symmetry": "Eg", "allowed_in": "Raman", "gruneisen_parameter": 1.38, "slope_cm-1_per_GPa": 10.3, "kinetic_energy_and_motion": "F 100%; stretches Al–F antisymmetrically"}, {"frequency_cm-1": 560, "symmetry": "A1g", "allowed_in": "Raman", "gruneisen_parameter": 0.84, "slope_cm-1_per_GPa": 8.6, "kinetic_energy_and_motion": "F 100%; stretches Al–F symmetrically"}, {"frequency_cm-1": 590, "symmetry": "T1u", "allowed_in": "infrared", "gruneisen_parameter": 0.88, "slope_cm-1_per_GPa": 9.6, "kinetic_energy_and_motion": "Al 57%, F 43%; stretches Al–F antisymmetrically"}], "bulk_modulus_GPa": 54}, "ground_state": {"method": "r²SCAN", "program": "dft", "energy_above_hull_meV_per_atom": 0, "magnetic_order": "none"}, "notes_on_the_results": {"notes": ["A separate calculation of its harmonic spectrum, by frozen waves, found no imaginary mode at its own wavevectors."]}, "run_times": {"this_property": ["r²SCAN relaxation in a fixed cell, 3 runs (10 atoms, 7×7×7 k-mesh): from 5 s (1 step) to 19 s (3 steps) on 4 vCPUs, summing to 42 s.", "r²SCAN DFPT Γ-point phonons with their ground state, 3 runs (10 atoms, 4×4×4 k-mesh): 28 to 48 s each on 4 vCPUs (Intel Xeon), summing to 1.8 min.", "Together these used 9.8 vCPU-minutes."]}}